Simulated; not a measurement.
{"formula": "K2CuFe(CN)6", "space_group": "C2/m", "property": "orbital make-up of the electronic states", "method": {"name": "r²SCAN, with Löwdin's projections of the states", "program": "our DFT code", "known_error": "In our tests on 61 crystals, our DFT code and VASP agreed within 0.05 eV on a centre and 1 point on a share nine times in ten, but another choice of orbitals often changes a share by 10 to 60% of itself, and typically moves a centre by 0.1 eV, or by 0.3 for an early metal's d and 0.7 for a metal's p."}, "notes": ["Our DFT code projects the states on free atoms' orbitals, made orthogonal by Löwdin's method, and our own script averages over energy, so counts and shares are approximate.", "A shell's centre is the mean energy of the middle 80% of its filled states, over all its element's atoms, and its marks are the means around their 10% and 90% points. Its count includes its share of the bonds, so a formally empty shell has one too.", "What a shell has below the lowest energy that is counted, as in the 2s bands of N, O and F, is left out, so its count can be short.", "Energies are from the valence-band top, and states are counted down to −12 eV, or −17 for K 3p. A shell may have gaps between its marks, so its centre is a mean and needn't be a level. Weight in a distant band can pull a mark far out, and the centre too.", "The shares of the highest filled and the lowest empty state are means over any states that are degenerate with them. Those within 0.3 eV can differ, since a flatter band nearby can outweigh that state.", "The rest of the states lies in shells that aren't named, such as most elements' outer s, or in no orbital, as between the atoms. Most metals' empty p shells aren't projected on, so their neighbours' counts and shares take in part of that weight.", "The remaining notes are on the crystal's structure and ground state.", "r²SCAN can choose the wrong magnetic order, or give one to a crystal that really has none."], "caution": "The crystal's structure or ground state is in some doubt; see the notes after the results.", "values": {"filled_shells": {"K 3p": {"electrons_per_atom": 6.0, "centre_eV": -13.02, "lower_mark_eV": -13.1, "upper_mark_eV": -13.0}, "Cu 3d": {"electrons_per_atom": 9.2, "centre_eV": -2.5, "lower_mark_eV": -5.3, "upper_mark_eV": -0.9}, "Fe 3d": {"electrons_per_atom": 6.8, "centre_eV": -1.57, "lower_mark_eV": -5.2, "upper_mark_eV": -0.1}, "C 2p": {"electrons_per_atom": 2.5, "centre_eV": -3.97, "lower_mark_eV": -6.6, "upper_mark_eV": -2.3}, "N 2p": {"electrons_per_atom": 3.8, "centre_eV": -3.77, "lower_mark_eV": -6.8, "upper_mark_eV": -1.4}}, "shares_within_0.3_eV_of_the_valence_band_top_percent": {"Fe 3d": 68, "N 2p": 25, "Cu 3d": 4, "C 2p": 1, "the rest": 2}, "shares_within_0.3_eV_of_the_conduction_band_bottom_percent": {"Cu 3d": 60, "N 2p": 14, "C 2p": 7, "Fe 3d": 5, "the rest": 14}, "shares_of_the_highest_filled_state_percent": {"Fe 3d": 70, "N 2p": 25, "Cu 3d": 3, "the rest": 1}, "shares_of_the_lowest_empty_state_percent": {"Cu 3d": 62, "N 2p": 14, "C 2p": 9, "the rest": 14}, "other_spins_edge_below_the_valence_band_top_eV": 0.0, "other_spins_edge_above_the_conduction_band_bottom_eV": 3.36, "top_and_bottom_have_opposite_spins": true}, "structure": {"cell": {"a": 12.306, "b": 6.906, "c": 6.903, "beta": 121.57}, "sites": [["K", "4i", 0.2526, 0, 0.7827], ["Cu", "2a", 0, 0, 0], ["Fe", "2d", 0, 0.5, 0.5], ["C", "4i", 0.3248, 0, 0.4026], ["C", "8j", 0.0308, 0.3123, 0.7181], ["N", "4i", 0.2168, 0, 0.3436], ["N", "8j", 0.053, 0.2014, 0.8623]], "relaxed_in": "r²SCAN", "starting_structure": "a calculated one from the Materials Project"}, "ground_state": {"method": "r²SCAN", "program": "our DFT code", "energy_above_hull_meV_per_atom": 158, "magnetic_order": "ferromagnetic", "kind_of_order_is_decided_in_this_method": false}, "notes_on_the_results": {"notes": ["The highest energy at which K 3p holds most of the states is −12.96 eV, and the next band begins 3.60 eV above that.", "The remaining notes are on the crystal's structure and ground state.", "The crystal's relaxation moved far from the starting structure.", "The crystal's relaxation began in space group P-1 with 16 atoms in the primitive cell, and ended within 0.03 Å of the higher symmetry of space group C2/m.", "The magnetic order is undecided, since the lowest states are too close to rank with confidence.", "The gap depends on the order: in r²SCAN and on the same k-points, another state, with opposed spins and no net moment, has a gap that is 0.07 eV wider.", "Without a U, the gap in r²SCAN of a compound with moments on an open d shell can be several times too narrow."]}, "run_times": {"this_property": ["Our DFT code, r²SCAN single point with density of states (16 atoms, 5×5×5 k-mesh, 1,100-point k-mesh for the density of states, spin-polarised): 2.0 min on 16 vCPUs (AMD EPYC)."]}}